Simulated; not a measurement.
{"formula": "La3GaO6", "space_group": "Cmc2_1", "property": "spontaneous polarisation and its reversal", "method": {"name": "r²SCAN, by the Berry phase along a path from a relaxed non-polar structure, at 0 K", "program": "The DFT code, with our own scripts for that structure, the path, the branch and the barrier", "known_error": "In our tests on 22 ferroelectric phases, the polarisation at 0 K was typically 28% from the one measured at finite temperature and usually too high, by half or more in all five with barriers under 5 meV per atom. At worst it was 6.6 times the measured one in SrBi₂Ta₂O₉ and 3.5 times in Sn₂P₂S₆, or 1.9 and 2.3 times other published values, which we took up only after seeing those misses. No measurement tests the barrier or the field."}, "notes": ["The polarisation by this route is the change from the reference, a non-polar structure halfway to the reversed crystal, on the one branch that the Berry phase follows over 7 points of a path from there to the crystal, which are interpolated and not relaxed. It is the charge that this route carries, and one that moves other atoms, or turns whole molecules, can give another size or the opposite sign.", "The reference was relaxed with its symmetry held, and is given with its own axes, origin and order of sites.", "The reference is the top of the path. Another route could be easier.", "The ideal field comes from the path's steepest slope of the energy against the polarisation, with the whole crystal turning over at once. Real crystals switch at far lower fields, by moving the walls between domains, if they don't break down first.", "The remaining notes are on the crystal's structure and ground state.", "The gap in r²SCAN is typically 20 to 30% too narrow, by our tests."], "caution": "Some of these results are doubtful; see the notes after them.", "values": {"spontaneous_polarisation_μC_per_cm2": null, "switching_barrier_upper_bound_meV_per_atom": 231, "polar_well_depth_upper_bound_meV_per_atom": 231, "ideal_switching_field_upper_bound_MV_per_cm": 188, "polarisation_by_this_route_μC_per_cm2": 30.1, "its_components_along_the_axes_μC_per_cm2": {"c": 30.1}, "quanta_between_branches_μC_per_cm2": {"c": 28.8}, "shifts_along_the_polarisation_Å": {"La1": 0.03, "La2": 0.24, "Ga": 0.46, "O1": -0.24, "O2": -0.26, "O3": 0.1, "O4": 0.15}, "reference_band_gap_eV": 2.11, "reference_energy_above_the_crystal_meV_per_atom": 231, "reference_structure": {"space_group": "C2/c", "cell": {"a": 9.714, "b": 11.375, "c": 5.772, "beta": 92.45}, "sites": [["La", "4e", 0, 0.6122, 0.25], ["La", "8f", 0.2218, 0.1174, 0.7236], ["Ga", "4e", 0, 0.1339, 0.25], ["O", "4a", 0, 0, 0], ["O", "4c", 0.25, 0.25, 0], ["O", "8f", 0.0926, 0.2362, 0.4482], ["O", "8f", 0.1446, 0.498, 0.5138]]}}, "structure": {"cell": {"a": 9.403, "b": 11.829, "c": 5.684}, "sites": [["La", "4a", 0, 0.1053, 0], ["La", "8b", 0.1937, 0.3929, 0.0375], ["Ga", "4a", 0, 0.3085, 0.5751], ["O", "4a", 0, 0.286, 0.2537], ["O", "4a", 0, 0.4547, 0.6992], ["O", "8b", 0.1516, 0.2402, 0.7364], ["O", "8b", 0.159, 0.0114, 0.2719]], "relaxed_in": "r²SCAN", "starting_structure": "a calculated one from the Materials Project"}, "ground_state": {"method": "r²SCAN", "program": "dft", "energy_above_hull_meV_per_atom": 0, "magnetic_order": "none"}, "notes_on_the_results": {"notes": ["The polarisation is given as this route's and not as the crystal's, since the route carries so little charge for its barrier that a field is unlikely to drive it.", "The shifts of the crystal's sites run from the reference to the crystal, and are measured from the mean of the O atoms. The largest shift in any direction is 0.91 Å, of Ga.", "The path has a gap at every point that was calculated.", "Another reference, in space group P2_1/m, lies 240 meV per atom above the crystal. Its unrelaxed path's barrier is 240 meV per atom. It gives the same polarisation.", "Of three possible references that were found, DFT was given only the two that a learned potential, PET-OMat, chose after relaxing each itself. No value here is the potential's."]}, "run_times": {"this_property": ["The learned potential PET-OMat, screening of polarisation-switching paths (20 atoms, 3 paths): 23 s on 4 vCPUs (AMD EPYC).", "r²SCAN relaxation, 3 runs (20 atoms): from 6 s (36 k-points, 2 steps) to 82 s (32 k-points, 14 steps) on 16 vCPUs (AMD EPYC), summing to 2.3 min.", "r²SCAN single point, 2 runs (20 atoms): 7 s (144 k-points) and 17 s (120 k-points) on 16 vCPUs.", "r²SCAN single point with band energies, 2 runs (20 atoms): 7 s (30 k-points, bands at 75 k-points) and 23 s (36 k-points, bands at 92 k-points) on 16 vCPUs.", "r²SCAN single point with band energies, 2 runs (20 atoms): 10 s (30 k-points, bands at 5 k-points) and 15 s (36 k-points, bands at 22 k-points) on 4 vCPUs (AMD EPYC).", "r²SCAN single point with Berry-phase polarisation, 12 runs (20 atoms, 150 k-points): 32 to 87 s each on 16 vCPUs, summing to 10 min.", "r²SCAN single point with Berry-phase polarisation (20 atoms, 150 k-points): 70 s on 4 vCPUs (AMD EPYC).", "Together these used 3.7 vCPU-hours."]}}